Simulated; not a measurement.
{"film": "amorphous In–Zn oxide (In:Zn = 2:1)", "defect": "one added H", "method": "Plane-wave PAW DFT in VASP 6.6.1, with the potentials In_d, Ga_d_GW, Zn, O and H, at 450 eV, in a periodic amorphous cell of about 72 metal atoms, made self-consistent at the one k-point (¼, ¼, ¼). Each run begins with a rough one in PBEsol, which in a charged cell gives a BRMIX warning, as it starts from neutral atoms. Every run is a single point at a structure that r²SCAN relaxed in our DFT code, in a cell that a learned potential had quenched. A defect's structure is a minimum from a search about one site. It needn't be the lowest there, nor its charge the stable one. The cell has one defect for about 100 O, and a uniform background cancels any charge. Its O are matched to the perfect film's by the least movement, which also names any vacant site, and a distance from the defect is from the nearest of that site and its H. r²SCAN and LAK are meta-GGAs, and HSE06 is a screened hybrid. A shift is a core electron's binding energy, as XPS sees it, less its element's mean in the perfect cell. An initial-state shift has no hole, and is that of the depth of r²SCAN's 1s level, for the metals too. A shift with the hole comes from the cost in total energy of taking an electron from one atom's O 1s, In 3d, Ga 2p or Zn 2p shell and out of the cell, while the valence electrons relax, without spin, and the atoms and the other core electrons are held. That cost less the 1s level's depth is set against its mean over eight O, or two atoms of that metal, drawn at random from the perfect cell, and the difference is added to the initial-state shift. A defect's cell is aligned with the perfect one on the levels of the half of the atoms that lie furthest from the defect. The atoms described are any hydroxyl's O, the nearest metal to any H on metal and, where electrons are trapped, the nearby metal or pair of metals whose spheres gain most s electrons in r²SCAN. Beside an H, those must also match the metals that hold the electrons in our DFT code. If that leaves no O or no metal, the most changed one is added, which is that within 4 Å whose 1s level the defect moves most, up or down. In, Ga and Zn count as bonded to O within 2.65, 2.35 and 2.5 Å, and to H within 2.45, 2.2 and 2.25, and H to O within 1.3.", "film's_making": "The film is modelled by 8 cubic, periodic and stoichiometric cells of 168 atoms, with no surface and no hydrogen of their own. A learned potential cooled each from a melt, at 30 K/ps from 1,900 to 700 K, at no pressure. Most compositions were cooled more slowly, but those like this one then tend to crystallise. r²SCAN relaxed the cells to zero pressure, though a cube keeps a shear stress of about 1 GPa, and aged them: it put a vacancy (neutral, and +2) or a proton at each O, or a hydride beside each metal atom, relaxed, undid that and relaxed again, and kept any form that was over 0.04 eV lower with no O–O or metal–metal bond. A wider search can still find lower ones. A sputtered or ALD film isn't made so, and its structure may differ.", "known_errors": "An initial-state shift can have the wrong sign beside a defect: in our first 450 or so defects, r²SCAN's hole added 0.4 to 1.0 eV at a hydroxyl, and took 0.3 to 1.0 eV from a metal with trapped electrons, 0.2 ± 0.1 from a hydride's metal and 0.1 ± 0.2 from an O beside a vacancy. Beside a charged defect that was alone, with no free carriers, the shifts would be roughly 0.2 eV higher for each positive charge and lower for each negative one, which can be 100% of them, and that isn't added. The few drawn atoms leave the zero of the shifts with a hole unsure by about 0.04 eV, or 8% of a shift of 0.5 eV. In five defects' cells, a cutoff of 600 eV or four k-points moved r²SCAN's shifts by at most 0.01 eV, or 2% of their mean size. Between gases, such shifts were within about 5% of those of PySCF with all electrons, though each metal had only two or three gases. No larger cell was tried, and no second code has repeated a film.", "lab_check": "Against hydroxyls' measured O 1s shifts in eight crystalline hydroxides and oxyhydroxides, r²SCAN's were 14% (0.16 eV) off on average, mostly too small, which passes our bar of 25%. LAK's and HSE06's were 12% off. In amorphous InGaZnO₄, ZnGa₂O₄ and ZnAl₂O₄, seven separations of O 1s from a metal's line, less the same in that metal's own oxide, were 92% (0.23 eV) off in r²SCAN, which misses that bar, though the sources themselves scatter by 0.1 to 0.3 eV. The shifts of metal–metal bonds in GaSe and InSe had the right sign and were 33% too small, but are too few for a test. No shift at a vacancy or a hydride was checked.", "series": "XPS shifts: added H atoms in amorphous In–Zn oxide (In:Zn = 2:1)", "cell": {"name": "cell 4, site 144", "atoms_with_no_defect": "In48 Zn24 O96", "side_Å": 13.02, "film's_density_g/cm³": 6.48}, "charge": "−1", "hydrogen_is": "H on metal", "atoms_within_4_Å_of_the_defect_or_described_below,_by_their_numbers_in_this_cell,_xyz_in_Å": "H 168: 0.00 0.00 0.00; In 16: 1.40 -1.12 0.45; In 11: -0.79 1.24 -1.29; O 86: -2.33 0.23 1.38; O 103: 0.96 0.95 -2.42; O 111: -0.77 2.67 0.32; O 132: 0.13 -2.00 1.99; O 99: -1.87 -0.45 -2.13; Zn 52: -1.00 -2.12 -1.66; O 115: 0.83 -2.44 -1.27; O 144: 2.28 2.01 0.45; Zn 54: -1.28 -0.72 2.70; O 106: 2.89 -0.51 -1.14; O 91: 2.40 -0.26 2.17; O 156: -2.22 -2.52 -0.06; In 7: -3.30 -0.59 -0.34; In 39: 1.64 -1.20 -2.82; Zn 69: 0.96 3.35 0.83; In 24: 2.83 1.68 -1.52; In 32: -2.30 2.24 1.85; Zn 49: -0.87 -3.44 1.10; O 97: -3.27 1.53 -1.05; O 80: -0.50 0.76 3.76", "about_this_form": ["This form came from a search for H on metal, which usually isn't the lowest at this charge: in r²SCAN a hydroxyl beside a metal–metal bond is often lower."], "atoms": [{"line": "O 1s of atom 144", "is": "the most changed O within 4 Å", "neighbours_(and_how_many_O_each_metal_has)": "Zn at 1.92 Å (4 O), In at 2.05 Å (5 O), In at 2.07 Å (6 O)", "from_the_defect_Å": 3.07, "in_the_perfect_film": "Zn at 1.98 Å (4 O), In at 2.12 Å (6 O), In at 2.12 Å (5 O), In at 2.59 Å (6 O)", "moved_from_there_Å": 0.33, "initial-state_shift_in_r²SCAN_eV": -0.72, "of_which_the_change_from_the_perfect_film_eV": -0.52, "shift_with_the_hole_eV": {"r²SCAN": -0.54, "LAK": -0.56, "HSE06": -0.57}}, {"line": "In 3d of atom 16", "is": "the nearest metal to an H on metal", "neighbours": "O at 2.17, 2.18, 2.20, 2.24 and 2.27 Å; H at 1.84 Å; nearest metal In at 3.22 Å", "from_the_defect_Å": 1.84, "in_the_perfect_film": "O at 2.03, 2.06, 2.22, 2.22, 2.28 and 2.59 Å; nearest metal In at 3.14 Å", "moved_from_there_Å": 0.38, "initial-state_shift_in_r²SCAN_eV": -0.09, "of_which_the_change_from_the_perfect_film_eV": -0.19, "shift_with_the_hole_eV": {"r²SCAN": -0.29, "LAK": -0.3, "HSE06": -0.29}}], "other_atoms_within_4_Å": {"columns": "the atom (and its neighbours), its distance from the defect in Å, its initial-state shift in r²SCAN, and the change in that from the perfect film, in eV", "rows": ["In 11 (5 O and 1 H, was 6 O) 1.96 0.16 -0.01", "O 86 (In2Zn) 2.72 -0.20 -0.04", "O 103 (In3Zn) 2.77 -0.31 0.13", "O 111 (In2Zn2) 2.80 -0.03 -0.03", "O 132 (InZn3) 2.82 -0.10 -0.03", "O 99 (In3Zn) 2.87 0.24 0.14", "Zn 52 (4 O, was 5 O) 2.87 0.17 -0.05", "O 115 (In3Zn) 2.87 -0.32 -0.44", "Zn 54 (4 O) 3.08 -0.18 0.03", "O 106 (In4) 3.15 -0.33 -0.05", "O 91 (In4) 3.25 0.05 -0.21", "O 156 (In2Zn2) 3.35 0.21 0.10", "In 7 (6 O) 3.37 0.15 0.06", "In 39 (6 O) 3.47 -0.41 -0.15", "Zn 69 (4 O) 3.58 -0.46 -0.32", "In 24 (6 O) 3.62 -0.71 -0.01", "In 32 (5 O) 3.70 0.15 -0.02", "Zn 49 (4 O) 3.71 -0.47 -0.10", "O 97 (In2Zn2, was In2Zn3) 3.76 0.11 0.22", "O 80 (In2Zn) 3.87 -0.27 -0.11"]}, "initial-state_shifts_in_r²SCAN_of_the_cell's_96_O": {"mean_change_from_the_perfect_film_of_the_12_within_4_Å_eV": -0.07, "greatest_eV": {"here": 0.54, "at_the_same_sites_in_the_perfect_film": 0.6}, "number_over_+0.8_eV": {"here": 0, "at_the_same_sites_in_the_perfect_film": 0}}, "rough_addition_to_the_shifts_beside_the_defect_if_it_were_alone,_with_no_background_or_free_carriers,_as_a_point_charge_in_the_film's_calculated_static_permittivity_eV": -0.18, "mean_seconds_for_one_hole_on_16_vCPUs,_with_the_last_two_starting_from_r²SCAN's_orbitals": {"the start in PBEsol": 222, "r²SCAN": 432, "LAK": 506, "HSE06": 2600}, "run_times": ["r²SCAN ground state, with core levels and field gradients, in VASP, 2 runs (168 to 169 atoms): 651 to 707 s each on 16 vCPUs (AMD EPYC).", "single points with a core hole in r²SCAN, then LAK, then HSE06, in VASP, 2 runs (169 atoms): 2,847 to 4,677 s each on 16 vCPUs (AMD EPYC).", "LAK ground state, with core levels and field gradients, in VASP (169 atoms): 809 s on 16 vCPUs (AMD EPYC).", "HSE06 ground state, with core levels and field gradients, in VASP (169 atoms): 2,049 s on 16 vCPUs (Intel Xeon)."]}